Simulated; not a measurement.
{"formula": "SrNi2Rh", "space_group": "Pmmn", "property": "electric field gradients and quadrupole couplings", "method": {"name": "r²SCAN", "program": "our DFT code", "known_error": "In our tests on 74 crystals, none a known magnet or with a U, 83 quadrupole couplings lay typically 10% from the measured ones, but small ones can be far off, and in four salts with nearly degenerate d orbitals Fe's Mössbauer splittings were mostly 1.6 to 3 times too large."}, "notes": ["The gradients are for atoms at rest. Vzz is the tensor's principal value of largest size. A coupling is the size of eQVzz/h, for the isotope's tabulated quadrupole moment Q (Stone, IAEA, INDC(NDS)-0833, 2021).", "The gradient at Ni is less sure than the known error says. In our repeats of gradients over 0.3 × 10²¹ V/m² that passed our other checks, our DFT code's and VASP's sizes differed by over a quarter at 17 of 48 sites of Ni and 12 of 44 of Ir, against 4% of all others.", "The gradients are those of the magnetic state, whose order, uneven filling of the orbitals or slight distortion can give a site a gradient or an asymmetry that the structure's symmetry forbids. Where it makes a site's atoms differ, the largest is given. An NQR line leaves out the hyperfine field of that order, which would split it."], "caution": "Some of these results are doubtful; see the notes after them.", "values": {"sites": {"Sr": {"Vzz_1e21_V_per_m2": -9.02, "asymmetry": 0.09, "isotope": "87Sr", "quadrupole_coupling_size_MHz": 66.5, "highest_NQR_line_MHz": 11.1}, "Ni": {"Vzz_1e21_V_per_m2": -2.3, "asymmetry": 0.28, "Vzz_axis": "at 47° to its shortest bond (to Rh)", "isotope": "61Ni", "quadrupole_coupling_size_MHz": 9.0, "highest_NQR_line_MHz": 4.56}, "Rh": {"Vzz_1e21_V_per_m2": -1.47, "asymmetry": 0.87}}}, "structure": {"origin_choice": 2, "cell": {"a": 4.144, "b": 6.841, "c": 5.526}, "sites": [["Sr", "2a", 0.25, 0.25, 0.1049], ["Ni", "4e", 0.25, 0.0651, 0.5878], ["Rh", "2b", 0.25, 0.75, 0.3944]], "relaxed_in": "r²SCAN", "starting_structure": "a calculated one from the Alexandria database"}, "ground_state": {"method": "r²SCAN", "program": "our DFT code", "energy_above_hull_meV_per_atom": 54, "magnetic_order": "antiferromagnetic", "kind_of_order_is_decided_in_this_method": false}, "notes_on_the_results": {"notes": ["By Löwdin's projections, Ni's d orbitals hold 8.79 electrons, and dxy + dx²−y² − (dxz + dyz)/2 − dz² is −0.08, with z along the axis of Vzz. These counts move charge from anions to cations, so they compare only between sites with like neighbours, and to about 0.03 electron. A positive imbalance makes Vzz more positive, but uneven p orbitals, which aren't counted, often outweigh it.", "At Sr and Rh, a coarser mesh of k-points may change the gradient by up to a quarter, or by 0.04 × 10²¹ V/m² where it is small.", "Where the asymmetry is near 1, Vzz's sign and axis say little.", "The remaining notes are on the crystal's structure and ground state.", "Another structure of this formula, one from Alexandria in space group R-3m, lies 6 meV per atom below the crystal.", "The magnetic order is undecided, since the lowest states are too close to rank with confidence. DFT often gives a metal weak moments that the real one lacks, so this one's may not be real.", "The ground state leaves out spin–orbit coupling, which is strong on Rh, and can change or remove the moments, and with them the order and any gap."]}, "run_times": {"this_property": ["Our DFT code, r²SCAN single point with electric field gradients, 2 runs (16 atoms, spin-polarised): 91 s (288 k-points) and 2.0 min (616 k-points) on 16 vCPUs (AMD EPYC).", "Our DFT code, r²SCAN single point (16 atoms, 288 k-points, spin-polarised): 90 s on 16 vCPUs (AMD EPYC).", "Together these used 80 vCPU-minutes."]}}